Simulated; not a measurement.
{"material": "amorphous SiO₂/largely crystalline HfO₂ with an oxide layer of 50% B and 50% Ca", "family": "dipole layers between amorphous silica and largely crystalline hafnia", "design": {"dopant": "Ca", "codopant": "B", "share": 50}, "added_cations_1e14_per_cm2": {"B": 3.63, "Ca": 3.63}, "method": "Learned potentials made this structure. NEP89 quenched the two films, and PET-MAD relaxed them, and then, with every mass set to 25 u, melted the middle of the stack at 5000 K, held it at 3200 K for 4.5 ps, cooled it to 1400 K in 9 ps and then to 100 K, and relaxed it. r²SCAN at 500 eV (PAW, Γ point, dipole correction) then relaxed it for up to 12 steps, towards 0.12 eV/Å. Atoms tagged 0 stayed where the potentials put them, and those tagged 2 moved as one body. The undoped stacks' and crystalline oxides' values were calculated beforehand in the DFT code, with the same PAW files. A threshold shift is the vacuum step of a blank, which is the same stack with a layer of HfO₂, less this stack's.", "check_against_measurements": "This method missed its check: for six elements, differences between mean shifts were 0.32 V off, where 0.25 was allowed and predicting no change gives 0.44. That supports a large change's direction, and not its size. The other quantities are unchecked. No measured shift was compared for B. No measured shift was compared for Ca.", "limits": "There is no silicon channel, gate metal or fixed charge, and the layer was put at the interface by hand. The potentials have no explicit long-range electrostatics. PET-MAD's energies favour large dipoles more than r²SCAN's do, so it probably exaggerates differences between layers. The slab's free faces can set its gap. The melt's height is fixed by an assumed volume for each oxide, which the added thickness mostly repeats.", "note": "This is one small glass. Its step scatters from glass to glass by 0.6 to 1.2 V, depending on the layer, so only the mean of many is a prediction. A state's shares are as the DFT code divides it among the atoms, and another division would give other shares.", "zero_of_the_shifts": "The blank only adds HfO₂ to HfO₂, which should shift nothing, yet its vacuum step lies 0.26 ± 0.05 V from that of the stack with no layer, for an unknown cause. So the zero of these shifts is unsure by about that much, and those from the blank were mostly more negative than the measured ones.", "threshold_shift_of_all_cells_V": {"mean": -0.657, "standard_error": 0.076, "cells": 128, "mean_from_the_stack_with_no_layer": -0.392}, "r2SCAN": {"vacuum_step_hafnia_less_silica_eV": -0.649, "slab_gap_eV": 4.398, "highest_filled_state_shares": {"Si": 0.04, "O": 0.94, "Hf": 0.02, "B": 0.0, "Ca": 0.01}, "lowest_empty_state_shares": {"Si": 0.0, "O": 0.4, "Hf": 0.6, "B": 0.0, "Ca": 0.0}, "threshold_shift_V": -1.264, "largest_force_left_eV_per_angstrom": 0.124, "dopants": {"B": {"effective_coordination_number": 2.96, "oxygen_bond_angstrom": 1.367, "share_of_its_oxygens_on_Si": 0.45, "share_of_its_oxygens_on_Hf": 0.45}, "Ca": {"effective_coordination_number": 4.98, "oxygen_bond_angstrom": 2.342, "share_of_its_oxygens_on_Si": 0.44, "share_of_its_oxygens_on_Hf": 0.61}}, "Si_O_Si_bridges": 41, "oxygens_on_one_Si": 14, "O_O_bonds": 0}, "structure_from_the_learned_potentials": {"cell_angstrom": [10.5, 10.5, 29.0], "elements": "Si Si O O O O Si Si O Si Si Si O O Si O O O O O Si Si Si O Si Si O O Si Si O Si O O O O O Si Si O O O O O O O O O O O Si O Si O O O Si O O O Si O O O O O O O O Si Si O O O O O O O O Hf Hf O Hf Hf O O Hf O O Hf Hf O O O Hf O O O O O O O Hf O O Hf Hf Hf Hf O O Hf Hf O O O Hf Hf O O O O O O Hf O O Hf Hf O O O O Hf O O Hf O O O Hf O Hf O B B Ca O B B Ca O O O O Ca O O O O Ca O", "tags": "010100010111011111010101011000001110111100011011101101011010000110011010122222112222222112211212121211111112222112212221112122121212211111221111111111111111111111", "positions_angstrom": [[0.085, 1.847, 6.496], [1.12, 8.229, 9.556], [5.733, 1.923, 9.158], [1.212, 1.25, 11.376], [9.48, 2.924, 5.864], [9.494, 8.159, 6.436], [8.336, 3.964, 6.491], [1.272, 10.212, 12.007], [6.788, 7.422, 6.206], [3.253, 4.13, 11.368], [6.853, 2.018, 10.369], [3.688, 9.805, 14.23], [6.843, 3.628, 5.917], [4.385, 7.552, 12.476], [4.646, 6.743, 11.122], [1.679, 3.888, 11.684], [6.011, 5.939, 11.234], [7.098, 1.322, 14.321], [8.656, 5.58, 6.387], [9.294, 7.564, 13.202], [0.212, 9.227, 6.787], [0.571, 2.735, 11.383], [4.4, 2.756, 8.763], [9.995, 2.911, 12.574], [8.275, 7.118, 6.868], [8.819, 7.16, 9.961], [1.62, 9.14, 10.809], [4.267, 8.167, 5.424], [3.259, 9.254, 6.174], [3.869, 7.798, 8.543], [1.657, 8.867, 6.063], [5.261, 3.991, 6.178], [7.674, 4.863, 13.13], [8.442, 8.469, 10.844], [0.151, 4.063, 17.712], [4.216, 2.88, 5.553], [2.416, 10.146, 13.183], [6.571, 0.338, 13.124], [8.931, 8.878, 12.358], [3.648, 3.211, 10.103], [1.594, 2.156, 5.946], [10.28, 0.24, 6.3], [2.362, 7.375, 8.971], [4.725, 7.815, 9.912], [10.226, 9.879, 12.395], [8.092, 7.309, 8.488], [8.302, 1.67, 9.691], [5.075, 10.312, 13.485], [6.942, 3.555, 10.882], [3.715, 9.208, 7.745], [7.241, 4.977, 11.595], [3.437, 5.675, 10.934], [5.203, 6.975, 6.103], [8.494, 5.764, 10.781], [8.313, 3.641, 8.072], [0.504, 9.049, 15.637], [1.267, 8.002, 16.511], [0.012, 2.103, 8.097], [10.457, 7.14, 9.912], [4.516, 6.73, 7.543], [3.172, 1.799, 6.224], [5.078, 5.465, 5.478], [3.427, 1.845, 7.834], [9.504, 5.939, 16.146], [10.228, 3.368, 10.148], [3.462, 0.288, 5.667], [4.916, 3.97, 7.79], [7.653, 9.606, 13.077], [6.55, 1.062, 11.651], [9.313, 2.744, 8.965], [4.021, 4.269, 14.286], [0.502, 9.185, 8.405], [0.382, 6.007, 19.509], [4.255, 4.32, 21.763], [1.778, 2.565, 23.521], [4.587, 6.07, 23.575], [9.837, 2.563, 23.575], [1.778, 6.068, 23.521], [5.132, 3.567, 15.177], [9.314, 6.034, 18.181], [3.144, 9.567, 22.048], [7.027, 9.569, 23.519], [5.732, 7.816, 23.149], [0.48, 4.312, 23.15], [4.254, 0.818, 21.764], [1.727, 7.818, 21.562], [0.48, 7.814, 23.149], [0.141, 7.838, 17.806], [8.103, 9.496, 19.919], [0.483, 0.813, 23.15], [8.395, 9.566, 22.047], [10.346, 3.82, 14.668], [5.547, 6.097, 19.748], [9.507, 0.815, 21.763], [1.076, 4.747, 16.037], [6.977, 7.814, 21.562], [5.146, 7.797, 17.824], [1.778, 9.565, 23.521], [3.004, 0.862, 18.054], [7.029, 6.069, 23.522], [0.329, 9.541, 19.71], [2.873, 9.473, 19.856], [6.669, 4.338, 19.419], [2.553, 3.981, 14.919], [5.55, 2.584, 19.283], [1.518, 7.889, 19.511], [1.538, 4.227, 19.421], [3.143, 6.07, 22.048], [5.73, 0.816, 23.15], [4.586, 9.566, 23.574], [7.025, 2.565, 23.519], [4.097, 9.726, 17.728], [9.35, 9.581, 18.316], [9.838, 6.064, 23.572], [1.727, 4.317, 21.564], [2.544, 8.205, 17.582], [8.394, 2.563, 22.049], [8.394, 6.064, 22.047], [4.584, 2.57, 23.576], [7.95, 9.844, 16.387], [2.772, 2.639, 19.947], [7.923, 0.797, 18.139], [9.505, 4.312, 21.764], [8.084, 2.572, 19.91], [3.144, 2.569, 22.047], [6.977, 0.816, 21.563], [10.454, 0.797, 17.94], [5.729, 4.318, 23.151], [9.297, 2.513, 18.222], [6.974, 4.318, 21.565], [8.069, 6.048, 19.911], [1.727, 0.819, 21.563], [9.505, 7.815, 21.76], [6.642, 7.854, 19.422], [8.11, 4.323, 17.988], [2.904, 6.173, 19.831], [6.498, 0.915, 19.588], [9.48, 1.561, 14.406], [4.256, 7.818, 21.761], [9.837, 9.564, 23.574], [1.558, 0.881, 19.43], [3.695, 8.181, 14.551], [4.203, 6.07, 18.217], [5.525, 9.67, 19.447], [4.105, 7.169, 13.758], [8.238, 1.693, 15.016], [7.18, 4.373, 15.667], [5.5, 4.683, 17.67], [9.992, 2.73, 13.944], [7.169, 0.19, 17.054], [4.289, 2.689, 17.2], [4.276, 5.908, 14.245], [8.165, 2.386, 16.181], [2.653, 4.625, 17.671], [1.63, 6.598, 15.805], [9.825, 5.436, 12.93], [0.285, 2.582, 19.663], [8.114, 7.744, 17.992], [3.65, 10.309, 15.755], [5.834, 0.434, 17.214], [8.975, 8.102, 15.35], [4.079, 3.782, 12.705]]}, "structure_after_r2SCAN": {"cell_angstrom": [10.5, 10.5, 29.0], "elements": "Si Si O O O O Si Si O Si Si Si O O Si O O O O O Si Si Si O Si Si O O Si Si O Si O O O O O Si Si O O O O O O O O O O O Si O Si O O O Si O O O Si O O O O O O O O Si Si O O O O O O O O Hf Hf O Hf Hf O O Hf O O Hf Hf O O O Hf O O O O O O O Hf O O Hf Hf Hf Hf O O Hf Hf O O O Hf Hf O O O O O O Hf O O Hf Hf O O O O Hf O O Hf O O O Hf O Hf O B B Ca O B B Ca O O O O Ca O O O O Ca O", "tags": "010100010111011111010101011000001110111100011011101101011010000110011010122222112222222112211212121211111112222112212221112122121212211111221111111111111111111111", "positions_angstrom": [[0.085, 1.847, 6.496], [1.129, 8.256, 9.558], [5.733, 1.923, 9.158], [1.148, 1.416, 11.232], [9.48, 2.924, 5.864], [9.494, 8.159, 6.436], [8.336, 3.964, 6.491], [1.149, 10.382, 11.849], [6.788, 7.422, 6.206], [3.231, 4.274, 11.311], [6.869, 2.039, 10.321], [3.459, 9.946, 14.098], [6.843, 3.628, 5.917], [4.724, 7.609, 12.488], [4.714, 6.82, 11.091], [1.658, 4.048, 11.544], [5.977, 5.867, 10.944], [6.808, 1.616, 14.16], [8.656, 5.58, 6.387], [9.136, 7.833, 13.125], [0.212, 9.227, 6.787], [0.537, 2.911, 11.326], [4.4, 2.756, 8.763], [10.029, 3.123, 12.553], [8.275, 7.118, 6.868], [8.798, 7.251, 9.963], [1.601, 9.239, 10.76], [4.267, 8.167, 5.424], [3.259, 9.254, 6.174], [3.869, 7.798, 8.543], [1.657, 8.867, 6.063], [5.261, 3.991, 6.178], [7.517, 4.993, 13.05], [8.319, 8.594, 10.746], [-0.483, 4.593, 17.443], [4.216, 2.88, 5.553], [2.248, 10.331, 13.043], [6.378, 0.506, 13.061], [8.798, 9.101, 12.232], [3.698, 3.345, 10.08], [1.594, 2.156, 5.946], [10.28, 0.24, 6.3], [2.362, 7.375, 8.971], [4.724, 7.909, 9.898], [10.077, 10.105, 12.149], [8.092, 7.309, 8.488], [8.323, 1.639, 9.677], [4.905, 10.437, 13.45], [7.054, 3.564, 10.818], [3.715, 9.208, 7.745], [7.224, 5.018, 11.485], [3.407, 5.856, 11.007], [5.203, 6.975, 6.103], [8.495, 5.869, 10.799], [8.313, 3.641, 8.072], [0.029, 9.411, 15.28], [0.602, 8.357, 16.266], [0.012, 2.103, 8.097], [10.437, 7.231, 9.98], [4.516, 6.73, 7.543], [3.172, 1.799, 6.224], [5.078, 5.465, 5.478], [3.427, 1.845, 7.834], [8.276, 6.557, 15.937], [10.16, 3.49, 10.101], [3.462, 0.288, 5.667], [4.916, 3.97, 7.79], [7.531, 9.818, 13.031], [6.406, 1.114, 11.556], [9.313, 2.744, 8.965], [3.863, 4.422, 14.241], [0.502, 9.185, 8.405], [-0.352, 6.517, 19.254], [3.486, 4.829, 21.561], [1.009, 3.074, 23.318], [3.818, 6.579, 23.372], [9.068, 3.072, 23.373], [1.009, 6.576, 23.319], [4.907, 3.7, 15.17], [8.537, 6.549, 17.912], [2.375, 10.076, 21.845], [6.258, 10.077, 23.317], [4.963, 8.325, 22.947], [-0.289, 4.821, 22.948], [3.485, 1.327, 21.561], [0.958, 8.326, 21.36], [-0.29, 8.322, 22.947], [-0.581, 8.336, 17.496], [7.346, 10.094, 19.736], [-0.286, 1.322, 22.948], [7.626, 10.075, 21.845], [10.062, 4.088, 14.642], [4.817, 6.602, 19.63], [8.738, 1.323, 21.56], [0.853, 4.958, 15.951], [6.208, 8.322, 21.36], [4.506, 8.283, 17.671], [1.009, 10.074, 23.318], [2.302, 1.329, 17.779], [6.26, 6.578, 23.32], [-0.417, 9.976, 19.516], [2.126, 9.958, 19.585], [5.97, 4.828, 19.225], [2.371, 4.219, 14.866], [4.859, 3.073, 19.118], [0.761, 8.33, 19.287], [0.806, 4.723, 19.254], [2.374, 6.578, 21.846], [4.96, 1.325, 22.948], [3.817, 10.075, 23.372], [6.256, 3.074, 23.317], [3.403, 10.15, 17.616], [8.632, 10.093, 18.153], [9.068, 6.573, 23.37], [0.958, 4.825, 21.362], [1.88, 8.472, 17.364], [7.625, 3.072, 21.846], [7.625, 6.573, 21.845], [3.815, 3.078, 23.373], [7.224, 10.308, 16.19], [2.04, 3.114, 19.74], [7.266, 1.319, 17.894], [8.736, 4.821, 21.561], [7.375, 3.052, 19.709], [2.375, 3.077, 21.845], [6.208, 1.324, 21.361], [9.81, 1.273, 17.75], [4.96, 4.826, 22.949], [8.632, 3.021, 17.996], [6.205, 4.827, 21.362], [7.33, 6.538, 19.679], [0.958, 1.327, 21.36], [8.736, 8.324, 21.558], [5.926, 8.37, 19.261], [7.44, 4.768, 17.802], [2.154, 6.659, 19.66], [5.832, 1.402, 19.37], [9.16, 1.852, 14.29], [3.486, 8.327, 21.559], [9.068, 10.073, 23.372], [0.876, 1.368, 19.193], [3.468, 8.302, 14.314], [3.539, 6.584, 18.103], [4.786, 10.171, 19.309], [4.107, 7.301, 13.678], [7.908, 2.069, 14.859], [6.828, 4.874, 15.42], [4.811, 5.208, 17.528], [9.791, 2.98, 13.892], [6.477, 0.676, 16.865], [3.752, 3.114, 17.084], [4.179, 6.052, 14.231], [7.814, 2.854, 15.952], [2.088, 5.016, 17.58], [0.778, 6.852, 15.615], [9.629, 5.753, 13.02], [-0.427, 3.097, 19.446], [7.439, 8.325, 17.912], [3.22, 10.432, 15.595], [5.153, 0.927, 17.11], [8.322, 8.626, 15.106], [3.982, 3.905, 12.686]]}, "run_times": ["melt and quench of 2 cells with the learned potential PET-MAD, 64 runs (162 atoms): 2,116 to 6,489 s each on 4 vCPUs (AMD EPYC, Intel Xeon).", "r²SCAN relaxation, 128 runs (162 atoms): 113 to 1,052 s each on 16 vCPUs (AMD EPYC, Intel Xeon).", "HSE06 single point, 4 runs (162 atoms): 430 to 796 s each on 16 vCPUs (AMD EPYC, Intel Xeon)."]}